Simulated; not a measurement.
{"formula": "Rb3AsSe16", "space_group": "Fd-3", "property": "electric field gradients and quadrupole couplings", "method": {"name": "r²SCAN+rVV10", "program": "dft", "known_error": "In our tests on 74 crystals, 83 quadrupole couplings of various elements lay typically 10% from the measured ones, and within 25% four times in five, though small ones can be far off."}, "notes": ["The gradients are for atoms at rest. Vzz is the tensor's principal value of largest size. A coupling is the size of eQVzz/h, for the isotope's tabulated quadrupole moment Q (Stone, IAEA, INDC(NDS)-0833, 2021). A site's number counts its element's sites in the structure's order.", "The remaining notes are on the crystal's structure and ground state.", "The gap in r²SCAN+rVV10 is typically 20 to 30% too narrow, by our tests."], "values": {"sites": {"Rb1": {"Vzz_1e21_V_per_m2": 0.0}, "Rb2": {"Vzz_1e21_V_per_m2": -1.35, "asymmetry": 0.0, "Vzz_axis": "along ⟨111⟩ (towards a neighbouring As)", "isotope": "87Rb", "quadrupole_coupling_size_MHz": 4.35, "highest_NQR_line_MHz": 2.18}, "As": {"Vzz_1e21_V_per_m2": 0.0}, "Se1": {"Vzz_1e21_V_per_m2": 50.0, "asymmetry": 0.0}, "Se2": {"Vzz_1e21_V_per_m2": -59.0, "asymmetry": 0.32}}}, "structure": {"origin_choice": 2, "cell": {"a": 16.659}, "sites": [["Rb", "8a", 0.125, 0.125, 0.125], ["Rb", "16d", 0.5, 0.5, 0.5], ["As", "8b", 0.625, 0.625, 0.625], ["Se", "32e", 0.2944, 0.2944, 0.2944], ["Se", "96g", 0.0119, 0.1122, 0.9291]], "relaxed_in": "r²SCAN+rVV10", "starting_structure": "a calculated one from the Materials Project"}, "ground_state": {"method": "r²SCAN+rVV10", "program": "dft", "energy_above_hull_meV_per_atom": 0, "magnetic_order": "none"}, "run_times": {"this_property": ["r²SCAN+rVV10 single point with electric field gradients (40 atoms, 4×4×4 k-mesh): 17 s on 16 vCPUs (AMD EPYC)."]}}